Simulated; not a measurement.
{"fragment": "SiH2Cl", "formula": "SiH2Cl", "covered_by": "PF3*, 7 in the cell, or 4.4 a nm²", "face": "IrSi(011)", "about": "Part of a network of reactions for the thermal atomic layer deposition of IrSi on itself. The slab was cut from the crystal at rev-vdW-DF2's lattice (a = 5.556, b = 3.295, c = 6.265 Å), and is 7.4 Å thick, with its lowest 50% of atoms held and Si outermost. In rev-vdW-DF2 it had the lowest surface energy, by only 1 to 3%, of 38 endings of 9 low-index faces that aren't polar, each in its smallest cell, at chemical potentials midway between those of the film's equilibria with its two neighbouring solids. In rev-vdW-DF2's tests of this slab with Cl, CO and an adatom, a finer k-mesh than the energies' moved an energy of adsorption by up to 0.03 eV (1.6%), and more held layers by 0.07 eV (4.1%), where the percentages are of those energies' mean size.", "method": "Plane-wave PAW DFT in our DFT code. rev-vdW-DF2 made the structures and vibrations, from starts that learned potentials proposed, and r²SCAN+rVV10, optB88-vdW and RPBE are single points on those structures. optB88-vdW is close kin to rev-vdW-DF2, so their agreement shows little. RPBE has no dispersion, so it binds large fragments too weakly, to the slab and to each other. A star marks what is adsorbed. Energies are electronic, with no zero-point energy unless they say so. PET-MAD ran with D3 dispersion. The slab is Ir48Si48, with its lowest 48 atoms held, in a cell of 1.57 nm² by 25 Å, with a dipole correction. Its k-mesh is 2×2 shifted for structures and 2×2 shifted for energies, which are extrapolated from a Gaussian smearing of 0.2 eV. Each energy had a search for lower electronic states. rev-vdW-DF2's also tested for a magnet, and the other methods have spin only where it found one. In a bond or a structure the slab's atoms are marked (s) and the layer's (l), and z is from the slab's highest atom under the layer alone. Atoms count as bonded within 1.22 times the sum of their covalent radii plus 0.1 Å, and hollows of different stacking aren't told apart. Wavenumbers are with the slab held still, so by the reduced mass the stretch of a bond to one of its atoms is too low, by up to about half where that atom is much the lighter. The layer is held still too, so the stretch of a heavy atom's bond to one of its light atoms can be several times too low. The layer's copies are spectators, and whatever the equation names is added to them. Every structure has that same count, which stay whole on the slab but are arranged anew, and its energy is taken against the layer alone, as its own search arranged it, which needn't be the lowest way. What is added can squeeze the spectators into the rest of a small cell, which can cost more than on a wide face at this coverage. Only a metal atom that is added, bare or in a complex, may bond to spectators, and not if one of its ligands is their like. Any other bond to one counts as another species, and so as another step. Whether such a layer would form, or last at a process's temperature, isn't tested here.", "the_layer_alone_in_rev-vdW-DF2": {"copies_by_their_bonds": {"P to 1 Ir": 7}}, "known_errors": ["Against 9 binding energies of H, O and small molecules on Ru, Rh and Ir, derived from measurements, the mean absolute error was 0.33 eV (29% of the mean size) in rev-vdW-DF2, 0.49 (43%) in r²SCAN+rVV10, 0.33 (29%) in optB88-vdW and 0.29 (25%) in RPBE. In rev-vdW-DF2, all of them were too strong. RPBE's error is mostly that of NH₃ and two alkanes, which it binds too weakly or not at all. In rev-vdW-DF2, 7 differences between them of over 0.2 eV (0.61 on average) were 25% off, and 100% had the right sign. So rev-vdW-DF2 missed our pass mark (0.2 eV and 25%, with differences under 50% off and 85% right in sign). Trends between faces are barely tested. No measured case had a halogen, a precursor or a large ligand, or was on Mo or a compound.", "That check is of clean faces. Among spectators only two values were checked, water's binding among O on Ru and CO's barrier to burning among O on Rh (with 0.44 of a layer, against the measured 0.5), and the mean absolute error was 0.18 eV (20% of the mean size) in rev-vdW-DF2, 0.33 (37%) in r²SCAN+rVV10, 0.18 (21%) in optB88-vdW and 0.27 (30%) in RPBE. These are too few for a pass.", "A lower arrangement may exist. A fragment that is no step's reactant has seldom had such a start.", "Of 161 random states and tops on covered faces, a search twice as long from another seed found one lower by over 0.1 eV for 29 (18%), by 1.12 eV at most, and only a higher one for 25. It found one for 1 of the 2 that had none.", "In 14 random cases with no spin in the narrower cells, VASP's r²SCAN+rVV10 gave the saddles' heights over their two ends within 0.008 eV of this program's on average (1.0% of their mean size), and 0.04 eV at worst."], "search": "The learned potential PET-MAD relaxed 64 starts, and then 32 changes to the lowest. Some were set aside, as a spectator broke up (10 starts); it broke up (3 starts). Another learned potential relaxed the lowest again. DFT relaxed 5 of the proposed structures.", "reaction": "SiH4(g) + HCl(g) → SiH2Cl* + 1.5 H2(g)", "its_energy_eV": {"covered": {"rev-vdW-DF2": -1.42, "r²SCAN+rVV10": -1.74, "optB88-vdW": -1.37, "RPBE": -0.03, "range": "1.71 eV, 150% of their mean size (0.37 eV without RPBE)", "signs": "too near zero to tell"}, "clean": {"rev-vdW-DF2": -2.43, "r²SCAN+rVV10": -2.7, "optB88-vdW": -2.32, "RPBE": -1.65}}, "rise_from_the_clean_face_eV": {"rev-vdW-DF2": 1.01, "r²SCAN+rVV10": 0.95, "optB88-vdW": 0.95, "RPBE": 1.61, "range": "0.66 eV, 58% of their mean size (0.06 eV without RPBE)", "signs": "agree"}, "in_rev-vdW-DF2": {"bonded": "Si to 1 Ir; Cl to 1 Si", "bonded_on_the_clean_face": "Si to 2 Ir; H to 1 Ir; Cl to 1 Si", "bonds_to_the_slab_Å": {"Si1–Ir(s)": [2.32], "Cl4–Si(s)": [2.37]}, "own_bonds_Å": {"Si1–H2": 1.49, "Si1–H3": 1.48, "Si1–Cl4": 2.24}, "bader_charge_e": 0.31, "bader_charges_e": {"Si1": 2.25, "H2": -0.63, "H3": -0.63, "Cl4": -0.68}, "work_function_eV": {"the_layer_alone": 5.32, "with_it": 5.25}, "wavenumbers_cm-1": "110 137 149 169 343 356 497 678 793 923 2182 2233", "to_the_nearest_spectators_Å": ["Cl4–F(l) 2.79", "Cl4–F(l) 2.99", "Si1–F(l) 3.09"], "structure_Å": "Si1 0.00 0.00 1.53; H2 0.45 -1.29 2.13; H3 0.53 1.12 2.35; Cl4 -2.06 0.10 2.40; Ir(s) -0.48 0.30 -0.71; Si(s) -2.74 0.17 0.14; F(l) -4.77 -0.20 2.98; F(l) -3.86 2.46 2.71; F(l) 2.84 0.48 2.65"}, "run_times": ["a search for a fragment's layers with the learned potential PET-MAD (144 atoms): 4,819 s on 16 vCPUs (AMD EPYC).", "anneals by molecular dynamics, and relaxations with a learned potential, and not DFT (124 atoms): 102 s on one shared H100.", "relaxations with a learned potential, and not DFT, 2 runs (124 to 128 atoms): 1 to 2 s each on one shared H100.", "rev-vdW-DF2 relaxation of a slab in our DFT code, 10 runs (124 to 128 atoms): 154 to 393 s each on 16 vCPUs (AMD EPYC, Intel Xeon).", "rev-vdW-DF2 single point on a slab in our DFT code, with a search for lower electronic states, 3 runs (124 to 128 atoms): 37 to 531 s each on 16 vCPUs (AMD EPYC).", "a search for a fragment's poses with the learned potential PET-MAD (100 atoms): 178 s on 16 vCPUs (AMD EPYC).", "a search for a fragment's poses among spectators with the learned potential PET-MAD (128 atoms): 416 s on 16 vCPUs (Intel Xeon).", "r²SCAN+rVV10 single point on a slab in our DFT code, with a search for lower electronic states, 2 runs (124 to 128 atoms): 262 to 274 s each on 16 vCPUs (AMD EPYC, Intel Xeon).", "optB88-vdW single point on a slab in our DFT code, with a search for lower electronic states, 2 runs (124 to 128 atoms): 70 to 99 s each on 16 vCPUs (AMD EPYC, Intel Xeon).", "RPBE single point on a slab in our DFT code, with a search for lower electronic states, 2 runs (124 to 128 atoms): 53 to 77 s each on 16 vCPUs (AMD EPYC, Intel Xeon).", "rev-vdW-DF2 force constants of an adsorbate by finite differences in our DFT code (128 atoms): 503 s on 16 vCPUs (AMD EPYC)."]}